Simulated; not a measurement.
{"material": "amorphous SiO₂/largely crystalline HfO₂ with an oxide layer of 50% Lu and 50% Nb", "family": "dipole layers between amorphous silica and largely crystalline hafnia", "design": {"dopant": "Nb", "codopant": "Lu", "share": 50}, "added_cations_1e14_per_cm2": {"Lu": 3.63, "Nb": 3.63}, "method": "Learned potentials made this structure. NEP89 quenched the two films, and PET-MAD relaxed them, and then, with every mass set to 25 u, melted the middle of the stack at 5000 K, held it at 3200 K for 4.5 ps, cooled it to 1400 K in 9 ps and then to 100 K, and relaxed it. r²SCAN at 500 eV (PAW, Γ point, dipole correction) then relaxed it for up to 12 steps, towards 0.12 eV/Å. Atoms tagged 0 stayed where the potentials put them, and those tagged 2 moved as one body. The undoped stacks' and crystalline oxides' values were calculated beforehand in the DFT code, with the same PAW files. A threshold shift is the vacuum step of a blank, which is the same stack with a layer of HfO₂, less this stack's.", "check_against_measurements": "This method missed its check: for six elements, differences between mean shifts were 0.32 V off, where 0.25 was allowed and predicting no change gives 0.44. That supports a large change's direction, and not its size. The other quantities are unchecked. No measured shift was compared for Lu. No measured shift was compared for Nb.", "limits": "There is no silicon channel, gate metal or fixed charge, and the layer was put at the interface by hand. The potentials have no explicit long-range electrostatics. PET-MAD's energies favour large dipoles more than r²SCAN's do, so it probably exaggerates differences between layers. The slab's free faces can set its gap. The melt's height is fixed by an assumed volume for each oxide, which the added thickness mostly repeats.", "note": "This is one small glass. Its step scatters from glass to glass by 0.6 to 1.2 V, depending on the layer, so only the mean of many is a prediction. A state's shares are as the DFT code divides it among the atoms, and another division would give other shares.", "zero_of_the_shifts": "The blank only adds HfO₂ to HfO₂, which should shift nothing, yet its vacuum step lies 0.26 ± 0.05 V from that of the stack with no layer, for an unknown cause. So the zero of these shifts is unsure by about that much, and those from the blank were mostly more negative than the measured ones.", "threshold_shift_of_all_cells_V": {"mean": 0.104, "standard_error": 0.074, "cells": 128, "mean_from_the_stack_with_no_layer": 0.369}, "r2SCAN": {"vacuum_step_hafnia_less_silica_eV": -1.917, "slab_gap_eV": 2.944, "highest_filled_state_shares": {"O": 0.88, "Si": 0.03, "Hf": 0.0, "Nb": 0.0, "Lu": 0.09}, "lowest_empty_state_shares": {"O": 0.3, "Si": 0.0, "Hf": 0.06, "Nb": 0.63, "Lu": 0.0}, "threshold_shift_V": 0.059, "largest_force_left_eV_per_angstrom": 0.119, "dopants": {"Lu": {"effective_coordination_number": 4.41, "oxygen_bond_angstrom": 2.127, "share_of_its_oxygens_on_Si": 0.47, "share_of_its_oxygens_on_Hf": 0.35}, "Nb": {"effective_coordination_number": 4.5, "oxygen_bond_angstrom": 1.911, "share_of_its_oxygens_on_Si": 0.06, "share_of_its_oxygens_on_Hf": 0.56}}, "Si_O_Si_bridges": 42, "oxygens_on_one_Si": 11, "O_O_bonds": 0}, "structure_from_the_learned_potentials": {"cell_angstrom": [10.5, 10.5, 30.0], "elements": "O O Si O Si O O O O O Si Si O O O O O O O Si O O Si O O O O O Si O O O O Si O Si O Si O O Si O O O Si O O O Si O Si Si Si Si Si O O O O O O O O O Si Si Si Si O Si O Si Hf O O O Hf Hf O O O O O O Hf Hf O O O O O O O O O O O O O O O Hf Hf O O Hf Hf O O Hf Hf O O O Hf O O Hf Hf Hf O Hf O O O O O Hf O O Hf Hf O Hf O O O O Hf Hf O O Hf Hf O Nb O Nb Lu O O Lu Nb Lu O Lu O O O O O Nb O O O O O O", "tags": "000100110111100000111011001101010000010101100100101111111100111110000000112212212121222121111221222222112111122221221122112121122211211112121112111111111111111111111111", "positions_angstrom": [[3.497, 2.172, 6.486], [4.709, 10.22, 8.813], [0.591, 2.062, 8.848], [7.502, 2.627, 9.535], [2.102, 1.363, 6.496], [1.678, 7.81, 5.388], [0.797, 2.294, 10.427], [4.297, 0.828, 12.99], [9.574, 1.588, 8.504], [8.651, 0.512, 10.703], [6.835, 3.993, 9.934], [0.19, 5.923, 11.973], [5.466, 3.806, 10.839], [1.025, 2.388, 5.83], [9.637, 4.157, 6.579], [4.038, 8.484, 6.04], [7.383, 0.137, 8.455], [5.687, 0.768, 6.646], [4.941, 8.253, 10.821], [4.559, 4.82, 11.629], [10.456, 6.018, 10.359], [10.448, 8.305, 9.121], [4.596, 1.006, 9.802], [7.709, 4.886, 10.94], [1.365, 6.654, 7.768], [8.922, 6.267, 8.199], [8.28, 7.423, 10.497], [2.366, 7.888, 10.036], [2.509, 8.99, 6.146], [7.317, 7.619, 17.088], [2.26, 10.498, 5.621], [3.212, 1.058, 10.624], [4.19, 7.248, 8.416], [8.236, 1.189, 9.323], [9.948, 6.637, 5.853], [6.011, 10.142, 7.787], [7.526, 5.428, 6.159], [3.894, 7.382, 9.986], [5.747, 3.474, 6.56], [4.278, 7.927, 13.363], [4.978, 2.168, 7.1], [9.171, 6.079, 12.629], [1.014, 4.496, 12.164], [4.911, 2.234, 8.743], [9.001, 5.64, 6.707], [6.31, 9.511, 12.67], [5.216, 6.1, 6.52], [1.629, 1.094, 8.044], [0.722, 2.886, 11.931], [0.963, 3.523, 8.207], [4.099, 2.375, 16.6], [9.507, 7.028, 9.496], [5.491, 8.142, 12.373], [2.857, 0.885, 12.237], [7.899, 6.324, 11.65], [3.903, 5.897, 10.688], [6.495, 6.796, 12.352], [2.076, 2.289, 12.693], [6.573, 4.87, 8.613], [2.074, 9.091, 7.698], [6.927, 1.458, 13.216], [5.779, 0.906, 10.884], [9.852, 2.57, 12.619], [1.993, 10.115, 12.605], [5.82, 0.6, 12.494], [6.244, 4.941, 7.006], [4.938, 7.596, 7.048], [1.471, 7.997, 8.694], [6.199, 8.6, 7.32], [1.042, 6.544, 6.169], [1.518, 5.007, 5.886], [0.704, 3.779, 6.605], [9.838, 7.857, 20.874], [3.389, 1.753, 18.017], [6.33, 6.488, 22.797], [9.83, 3.965, 22.607], [2.683, 10.421, 16.812], [8.079, 5.373, 23.089], [8.075, 9.252, 24.543], [1.123, 0.14, 20.981], [6.33, 3.964, 22.605], [8.091, 0.428, 21.007], [2.829, 6.488, 22.799], [6.117, 0.937, 18.185], [4.579, 5.374, 23.089], [1.078, 0.125, 23.075], [8.082, 6.813, 24.609], [8.642, 1.523, 18.662], [9.828, 1.245, 22.789], [4.024, 7.829, 20.245], [5.817, 2.586, 20.199], [0.382, 2.612, 19.787], [4.638, 5.416, 20.97], [4.577, 9.253, 24.547], [4.579, 6.812, 24.612], [9.851, 9.294, 19.491], [6.326, 9.216, 22.593], [4.577, 3.999, 24.558], [9.829, 6.491, 22.787], [4.577, 1.557, 24.604], [9.83, 9.219, 22.591], [6.33, 7.963, 24.18], [0.423, 8.033, 18.02], [9.954, 0.264, 14.465], [2.829, 9.214, 22.593], [6.218, 0.683, 20.161], [10.022, 4.549, 19.984], [9.927, 6.577, 19.263], [1.999, 9.568, 18.54], [1.078, 5.373, 23.088], [9.83, 7.961, 24.174], [1.08, 3.999, 24.56], [1.078, 1.557, 24.606], [10.35, 6.681, 16.575], [2.829, 7.962, 24.18], [2.828, 1.24, 22.788], [9.993, 9.454, 16.924], [6.085, 7.759, 20.619], [9.829, 2.707, 24.187], [6.329, 2.706, 24.185], [2.709, 4.392, 19.089], [9.851, 0.779, 20.102], [8.078, 3.999, 24.561], [0.957, 1.295, 16.931], [2.827, 3.964, 22.604], [7.287, 4.085, 18.367], [8.235, 4.807, 20.891], [4.577, 0.124, 23.073], [1.074, 6.812, 24.609], [6.328, 1.24, 22.791], [3.373, 7.254, 16.565], [1.739, 2.994, 18.17], [8.078, 1.557, 24.608], [2.715, 9.426, 20.435], [4.477, 0.004, 20.913], [6.447, 9.198, 19.385], [1.45, 7.804, 20.584], [1.078, 9.252, 24.546], [6.333, 4.399, 20.356], [8.079, 0.127, 23.074], [3.878, 1.065, 15.681], [2.94, 3.51, 16.27], [2.776, 6.106, 20.122], [2.829, 2.706, 24.183], [2.651, 6.356, 15.014], [9.678, 0.626, 16.185], [4.086, 4.504, 13.048], [9.802, 4.949, 16.257], [2.395, 4.421, 14.345], [8.884, 2.685, 16.302], [4.36, 9.047, 16.928], [8.814, 0.849, 12.706], [7.37, 2.326, 17.385], [2.243, 8.322, 13.665], [6.349, 6.265, 19.258], [6.407, 9.541, 17.243], [5.006, 6.042, 16.707], [2.023, 8.804, 15.835], [1.112, 6.999, 12.641], [7.721, 0.482, 16.296], [1.03, 5.313, 20.977], [6.727, 5.938, 17.33], [5.624, 2.909, 16.595], [7.969, 7.551, 21.175], [7.922, 5.216, 16.003], [2.245, 6.88, 18.16], [0.038, 4.271, 17.919], [0.328, 4.375, 14.916]]}, "structure_after_r2SCAN": {"cell_angstrom": [10.5, 10.5, 30.0], "elements": "O O Si O Si O O O O O Si Si O O O O O O O Si O O Si O O O O O Si O O O O Si O Si O Si O O Si O O O Si O O O Si O Si Si Si Si Si O O O O O O O O O Si Si Si Si O Si O Si Hf O O O Hf Hf O O O O O O Hf Hf O O O O O O O O O O O O O O O Hf Hf O O Hf Hf O O Hf Hf O O O Hf O O Hf Hf Hf O Hf O O O O O Hf O O Hf Hf O Hf O O O O Hf Hf O O Hf Hf O Nb O Nb Lu O O Lu Nb Lu O Lu O O O O O Nb O O O O O O", "tags": "000100110111100000111011001101010000010101100100101111111100111110000000112212212121222121111221222222112111122221221122112121122211211112121112111111111111111111111111", "positions_angstrom": [[3.497, 2.172, 6.486], [4.709, 10.22, 8.813], [0.591, 2.062, 8.848], [7.513, 2.63, 9.545], [2.102, 1.363, 6.496], [1.678, 7.81, 5.388], [0.817, 2.275, 10.428], [4.355, 0.916, 13.017], [9.574, 1.588, 8.504], [8.665, 0.503, 10.696], [6.828, 3.99, 9.933], [0.217, 5.878, 11.947], [5.44, 3.764, 10.806], [1.025, 2.388, 5.83], [9.637, 4.157, 6.579], [4.038, 8.484, 6.04], [7.383, 0.137, 8.455], [5.687, 0.768, 6.646], [4.935, 8.202, 10.857], [4.457, 4.72, 11.562], [10.481, 5.985, 10.336], [10.448, 8.305, 9.121], [4.606, 1.003, 9.804], [7.669, 4.887, 10.963], [1.365, 6.654, 7.768], [8.922, 6.267, 8.199], [8.313, 7.401, 10.505], [2.369, 7.888, 10.035], [2.509, 8.99, 6.146], [7.339, 7.418, 17.253], [2.26, 10.498, 5.621], [3.235, 1.036, 10.656], [4.19, 7.248, 8.416], [8.236, 1.189, 9.323], [9.948, 6.637, 5.853], [6.011, 10.142, 7.787], [7.526, 5.428, 6.159], [3.888, 7.363, 9.985], [5.747, 3.474, 6.56], [4.345, 7.901, 13.428], [4.978, 2.168, 7.1], [9.214, 6.044, 12.618], [1.002, 4.437, 12.168], [4.911, 2.234, 8.743], [9.001, 5.64, 6.707], [6.302, 9.534, 12.667], [5.216, 6.1, 6.52], [1.629, 1.094, 8.044], [0.732, 2.826, 11.94], [0.963, 3.523, 8.207], [4.076, 2.183, 16.626], [9.528, 7.012, 9.491], [5.525, 8.132, 12.394], [2.913, 0.857, 12.274], [7.925, 6.318, 11.666], [3.877, 5.861, 10.657], [6.593, 6.865, 12.421], [2.08, 2.236, 12.717], [6.573, 4.87, 8.613], [2.074, 9.091, 7.698], [6.983, 1.458, 13.213], [5.799, 0.91, 10.877], [9.891, 2.465, 12.662], [2.112, 10.054, 12.68], [5.856, 0.628, 12.485], [6.244, 4.941, 7.006], [4.938, 7.596, 7.048], [1.471, 7.997, 8.694], [6.199, 8.6, 7.32], [1.042, 6.544, 6.169], [1.518, 5.007, 5.886], [0.704, 3.779, 6.605], [9.764, 7.622, 20.928], [3.394, 1.572, 18.055], [6.269, 6.235, 22.863], [9.769, 3.712, 22.673], [2.697, 10.216, 16.88], [8.019, 5.119, 23.155], [8.015, 8.998, 24.609], [1.066, -0.111, 21.054], [6.269, 3.71, 22.671], [8.04, 0.223, 21.07], [2.769, 6.234, 22.865], [6.135, 0.744, 18.257], [4.518, 5.12, 23.155], [1.017, -0.128, 23.141], [8.022, 6.56, 24.675], [8.634, 1.334, 18.724], [9.768, 0.991, 22.855], [3.977, 7.588, 20.339], [5.741, 2.374, 20.252], [0.361, 2.384, 19.849], [4.561, 5.153, 21.044], [4.516, 8.999, 24.613], [4.519, 6.559, 24.678], [9.787, 9.066, 19.563], [6.266, 8.963, 22.66], [4.517, 3.746, 24.624], [9.769, 6.237, 22.853], [4.516, 1.304, 24.67], [9.769, 8.966, 22.658], [6.269, 7.709, 24.246], [0.398, 7.815, 18.092], [9.962, 0.089, 14.508], [2.769, 8.96, 22.659], [6.17, 0.481, 20.234], [9.97, 4.318, 20.023], [9.864, 6.338, 19.328], [1.971, 9.389, 18.611], [1.018, 5.12, 23.154], [9.769, 7.707, 24.24], [1.019, 3.746, 24.626], [1.018, 1.303, 24.672], [10.33, 6.458, 16.661], [2.769, 7.709, 24.246], [2.768, 0.986, 22.854], [10.001, 9.266, 16.993], [6.036, 7.568, 20.683], [9.769, 2.453, 24.253], [6.268, 2.452, 24.252], [2.682, 4.2, 19.119], [9.802, 0.55, 20.152], [8.017, 3.745, 24.628], [0.947, 1.1, 16.984], [2.767, 3.71, 22.67], [7.273, 3.878, 18.452], [8.189, 4.559, 20.965], [4.517, -0.13, 23.139], [1.014, 6.558, 24.675], [6.268, 0.987, 22.857], [3.361, 7.066, 16.617], [1.717, 2.77, 18.251], [8.018, 1.304, 24.674], [2.664, 9.188, 20.5], [4.429, -0.228, 20.972], [6.408, 8.999, 19.458], [1.383, 7.57, 20.607], [1.017, 8.998, 24.612], [6.278, 4.179, 20.43], [8.018, -0.127, 23.14], [3.861, 0.862, 15.721], [2.927, 3.316, 16.284], [2.725, 5.876, 20.187], [2.768, 2.452, 24.249], [2.677, 6.201, 15.029], [9.692, 0.431, 16.231], [4.019, 4.425, 12.996], [9.783, 4.722, 16.309], [2.387, 4.262, 14.359], [8.902, 2.506, 16.372], [4.345, 8.858, 17.03], [8.838, 0.742, 12.711], [7.356, 2.132, 17.42], [2.288, 8.211, 13.708], [6.288, 6.045, 19.35], [6.403, 9.345, 17.304], [5.002, 5.88, 16.788], [2.026, 8.621, 15.896], [1.163, 6.95, 12.595], [7.727, 0.311, 16.348], [0.969, 5.066, 21.035], [6.716, 5.739, 17.42], [5.617, 2.697, 16.641], [7.907, 7.296, 21.27], [7.906, 5.021, 16.092], [2.232, 6.691, 18.211], [0.042, 4.059, 17.97], [0.314, 4.228, 14.942]]}, "run_times": ["melt and quench of 2 cells with the learned potential PET-MAD, 64 runs (168 atoms): 2,389 to 7,216 s each on 4 vCPUs (AMD EPYC, Intel Xeon).", "r²SCAN relaxation, 128 runs (168 atoms): 129 to 948 s each on 16 vCPUs (AMD EPYC, Intel Xeon).", "HSE06 single point, 4 runs (168 atoms): 418 to 875 s each on 16 vCPUs (AMD EPYC, Intel Xeon)."]}